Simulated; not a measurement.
{"film": "amorphous WO₃", "guest": "Y", "method": "Plane-wave PAW DFT in our DFT code, at Γ, in fixed periodic cells with one added atom of the guest. Many starts were proposed by a learned potential, and r²SCAN found every structure here, with a cutoff of 330 eV, coarse grids and a held total spin. Energies are single points at those structures, with a free spin and the program's search for lower electronic states, in r²SCAN, r²SCAN+rVV10 and PBEsol at 570 eV, and in HSE06 and DD-PBE0 at 510 eV. (The cutoffs are smooth, and the program's warnings quote their upper ends, 10% higher.) Another method may prefer another site, spin or path than r²SCAN's. DD-PBE0 is PBE0 with 1/ε∞ of exact exchange, here 0.29. A full shell with a wide gap was tested for a magnetic state only in r²SCAN. There is no spin–orbit coupling, and no thermal or zero-point term. A cell's highest filled and lowest empty Kohn–Sham levels are given where they lie at the guest, shifted for its images, which can put them outside the gap.", "cells": "The film is modelled by 6 periodic cells, with no surface, which were chosen from 7 for a low energy and a wide gap. First the learned potential PET-MAD-S 1.6 quenched them from the melt at a median rate of about 70 K/ps, with springs to keep hot anions from pairing. r²SCAN, in an earlier build of our DFT code, then aged each by keeping whichever of over 100 local disturbances lowered it, and r²SCAN+rVV10 relaxed it to zero stress. The cells that are wide enough to use are open ones, with large voids and many terminal O. This record uses 2 of them.", "check_against_measurements": "We found no measured energy of solution or charge level to check these against. Ten ions' bonds in silica, two silicate glasses and As₂Se₃ were a mean of 3.7% from those in X-ray absorption, and mostly too long, which missed our mark of 3%. The measured ions have compensating charges nearby, which these lack, and six are in a glass of another composition.", "known_errors": "Cells scatter by a median 0.14 eV, and in 10 trials another seed's first search moved the stablest energy by a mean of 0.15 eV (each about 6% of a typical one), and at worst by 0.65 eV. In cells four times as large, 9 energies at charge +1 moved by a mean of 0.02 eV (about 1%), 16 at +2 by 0.10 eV (2%), and 10 at higher charges by 0.25 eV (5%), and at worst by 0.53 eV. About a tenth of charged sites have a potential that is centred away from the guest, and can be further off. VASP's r²SCAN, at the same structures, differed from 21 energies of solution by a mean of 0.04 eV (1.5%). A search twice as hard found a site over 0.1 eV lower for 16 of 81 charges, and ended that much higher for 3. Real films have rarer and deeper sites, and other defects, than a few small cells do, and their density may differ.", "film_alone": {"atoms_in_a_cell": {"O": 81, "W": 27}, "density_g_per_cm3": 5.0, "gap_at_Γ_eV": {"r²SCAN": 2.71, "r²SCAN+rVV10": 2.71, "PBEsol": 2.35, "HSE06": 3.7, "DD-PBE0": 4.81}}, "definitions": "An energy of solution is that of moving one atom from its own crystal (hcp Y, relaxed in each semilocal method on a dense mesh), or from the vacuum, to the lowest site found in a cell. Any electrons go to or from the middle of that method's gap. A real contact sets another Fermi level, and each eV higher adds the charge × 1 eV, so a negative energy needn't mean that the metal dissolves. A charge is the whole cell's, and needn't be the guest's oxidation state. Its images are corrected by Kumagai and Oba's scheme. Charges from 0 to +3 were tried. A learned potential relaxed over 100 starts in a cell, in its voids and its bonds, and at each charge r²SCAN relaxed the lowest few and some others. In cell 1 r²SCAN also started from low sites found there for Ru, La and Ir. In cell 2 r²SCAN also started from low sites found there for Ir, Ga and Au. The guest replaces no atom, so a slow reaction with the film could end lower. A charge has values only if r²SCAN leaves no loose electron, hole or spin in the film in at least half of the cells, though the film's own bonds may take up or give a pair of electrons. A level under 0 or over the gap lies in a band. Two of the film's atoms count as bonded up to 0.33 Å over their covalent radii's sum, unless both are Si, Ge, B or P and they share two or more N, O or C neighbours. A bond is listed as broken or made only if their distance also changes by over 0.5 Å, and a metal's contacts with metals, Si or Ge aren't listed.", "stablest_charge_at_mid-gap": {"r²SCAN": "+3", "r²SCAN+rVV10": "+3", "PBEsol": "+3", "HSE06": "+3", "DD-PBE0": "+3"}, "its_mean_energy_of_solution_eV": {"from_its_crystal": {"r²SCAN": -10.48, "r²SCAN+rVV10": -10.25, "PBEsol": -9.45}, "from_the_free_atom": {"r²SCAN": -14.59, "r²SCAN+rVV10": -14.58, "PBEsol": -14.06, "HSE06": -15.39, "DD-PBE0": -15.64}}, "references'_moments_μB": {"the_free_atom": 1.0, "an_atom_of_its_crystal": {"r²SCAN": 0.7, "r²SCAN+rVV10": 0.6, "PBEsol": 0.0}}, "methods_agree_on": {"the_sign_from_its_crystal": true, "the_sign_from_the_free_atom": true}, "by_charge": {"+3": {"mean_from_its_crystal_eV": {"r²SCAN": -10.48, "r²SCAN+rVV10": -10.25, "PBEsol": -9.45}, "mean_from_the_free_atom_eV": {"r²SCAN": -14.59, "r²SCAN+rVV10": -14.58, "PBEsol": -14.06, "HSE06": -15.39, "DD-PBE0": -15.64}, "r²SCAN_lowest_sites": {"cell 1": {"from_its_crystal_eV": -10.31, "charge_correction_in_that_eV": 0.64, "film's_bonds_changed": {"broken": {"W–O": 8}, "made": {"W–O": 8}}, "neighbours_Å": "O 2.15, O 2.24, O 2.27, O 2.28, O 2.33", "guest's_Bader_charge_e": 2.35, "cell's_moment_μB": 0, "atoms_within_3.6_Å_of_the_guest_xyz": "O 1.55 -1.40 -0.50; O -1.38 -0.18 -1.75; O 0.40 0.69 2.12; O 0.40 2.02 -0.98; O -1.49 -0.89 1.55; W -1.00 0.02 2.97; O -3.00 1.73 0.31"}, "cell 2": {"from_its_crystal_eV": -10.65, "charge_correction_in_that_eV": 1.27, "film's_bonds_changed": {"broken": {"W–O": 12}, "made": {"W–O": 6}}, "neighbours_Å": "O 2.19, O 2.21, O 2.24, O 2.26, O 2.29", "guest's_Bader_charge_e": 2.39, "cell's_moment_μB": 0, "atoms_within_3.6_Å_of_the_guest_xyz": "O -0.03 0.95 1.97; O -1.13 -1.63 0.99; O 1.33 1.51 -0.99; O -1.95 0.87 -0.75; O 2.00 -0.70 0.87"}}}}, "charges_with_no_value": {"0": "In r²SCAN an electron lies in the film, away from the guest, in most or all of the cells.", "+1": "In r²SCAN an electron lies in the film, away from the guest, in most or all of the cells.", "+2": "In r²SCAN an electron lies in the film, away from the guest, in most or all of the cells."}, "doubts": ["Some of these results are doubtful; see the notes after them."], "notes_on_the_results": {"doubts": ["At charge +3 in cell 1, the film ends 1.00 eV lower in r²SCAN once the guest is taken out again, and that gain isn't counted.", "At charge +3, the cells' sites rank quite differently in HSE06 and DD-PBE0 than in r²SCAN, so the mean there is probably too high, and its levels unsure."]}, "run_times": ["the guest's starting places, by geometry alone, 2 runs: 6 to 12 s each on 4 vCPUs (AMD EPYC 9755).", "relaxations with a learned potential, and not DFT, 16 runs (109 atoms): 6 to 20 s each on one shared H100.", "relaxations at each charge, in r²SCAN at the searches' cutoff, in our DFT code, 2 runs (109 atoms): 118 to 120 s each on one H100.", "relaxations at each charge, in r²SCAN at the searches' cutoff, in our DFT code, 4 runs (109 atoms): 1 to 544 s each on 4 vCPUs (AMD EPYC 9755).", "single points in r²SCAN, then r²SCAN+rVV10, then PBEsol, with the search for lower states, in our DFT code, 4 runs (108 to 109 atoms): 149 to 237 s each on 8 vCPUs (AMD EPYC, AMD EPYC 9755).", "single points in HSE06, then DD-PBE0, with the search for lower states, in our DFT code, 2 runs (108 atoms): 16 to 29 s each on one H200.", "relaxations of the film with the guest taken out, in r²SCAN at the searches' cutoff, in our DFT code, 2 runs (108 atoms): 168 to 245 s each on 4 vCPUs (AMD EPYC 9755).", "single points in r²SCAN, with the search for lower states, in our DFT code, 2 runs (108 atoms): 127 to 139 s each on 8 vCPUs (AMD EPYC 9755).", "single points in HSE06, then DD-PBE0, with the search for lower states, in our DFT code, 2 runs (109 atoms): 23 to 27 s each on one H100.", "the free atom in r²SCAN, in our DFT code (1 atoms): 145 s on 8 vCPUs (AMD EPYC).", "the free atom in r²SCAN+rVV10, in our DFT code (1 atoms): 207 s on 8 vCPUs (AMD EPYC).", "the free atom in PBEsol, in our DFT code (1 atoms): 84 s on 8 vCPUs (AMD EPYC).", "the free atom in HSE06, in our DFT code (1 atoms): 171 s on 8 vCPUs (AMD EPYC).", "the free atom in DD-PBE0, in our DFT code (1 atoms): 129 s on 8 vCPUs (AMD EPYC).", "the guest's own crystal, relaxed in r²SCAN, in our DFT code (2 atoms): 64 s on 8 vCPUs (AMD EPYC).", "the guest's own crystal, relaxed in r²SCAN+rVV10, in our DFT code (2 atoms): 63 s on 8 vCPUs (AMD EPYC).", "the guest's own crystal, relaxed in PBEsol, in our DFT code (2 atoms): 26 s on 8 vCPUs (AMD EPYC)."]}